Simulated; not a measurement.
{"formula": "Sc3MgRh2", "space_group": "P4/mmm", "property": "plasma frequency and Fermi velocity", "method": {"name": "r²SCAN", "program": "The DFT code and BoltzTraP2 26.3.1", "known_error": "In our tests on 28 metals, its plasma frequencies missed the measured ones by 13% in the median and were mostly too high, most of all in the magnets Fe and FeSn, at 1.7 and 2.6 times the measured."}, "notes": ["BoltzTraP2 interpolated the bands from 1125 irreducible k-points. The sums over the Fermi surface are at 300 K, without spin–orbit coupling. The plasma frequency is Drude's, unscreened. All electrons are taken to have one mean free path λ, which isn't calculated. Correlations that make electrons heavier are left out."], "values": {"plasma_frequency_eV": 4.14, "rms_fermi_velocity_1e5_m_per_s": 4.98, "resistivity_times_mean_free_path_1e-16_ohm_m2": 15.2, "lowest_plasma_frequency_eV": 3.63, "highest_plasma_frequency_eV": 4.37, "resistivity_times_mean_free_path_along_best_axis_1e-16_ohm_m2": 14.0, "resistivity_times_mean_free_path_along_worst_axis_1e-16_ohm_m2": 18.7}, "structure": {"cell": {"a": 3.241, "c": 10.76}, "sites": [["Sc", "1a", 0, 0, 0], ["Sc", "2g", 0, 0, 0.2943], ["Mg", "1d", 0.5, 0.5, 0.5], ["Rh", "2h", 0.5, 0.5, 0.1528]], "relaxed_in": "r²SCAN", "starting_structure": "a calculated one, made by putting other elements into a structure from the Materials Project or the Crystallography Open Database and relaxing it with the learned potential PET-OMat"}, "ground_state": {"method": "r²SCAN", "program": "dft", "energy_above_hull_meV_per_atom": 4, "magnetic_order": "none"}, "notes_on_the_results": {"notes": ["The plasma frequency is 4.37 eV in the ab plane and 3.63 along c, with a root mean square of 4.14. On their own k-mesh, these sums have 0.50 states per eV and atom at the Fermi level.", "The resistivity times λ is 14.0 × 10⁻¹⁶ Ω m² in the ab plane and 18.7 along c, with a harmonic mean of 15.2."]}, "run_times": {"this_property": ["r²SCAN single point with band energies, 2 runs (6 atoms, 392 k-points): 11 s (bands at 72 k-points) and 17 s (bands at 180 k-points) on 4 vCPUs (AMD EPYC).", "r²SCAN single point with band energies, 5 runs (6 atoms, 392 k-points): from 8 s (bands at 320 k-points) to 16 s (bands at 1,125 k-points) on 16 vCPUs (AMD EPYC), summing to 58 s.", "BoltzTraP2, band interpolation and Boltzmann transport, 4 runs (6 atoms, 6 bands): from 7 s (180 irreducible k-points) to 16 s (1,125 irreducible k-points) on 4 vCPUs (AMD EPYC), summing to 41 s.", "Together these used 20 vCPU-minutes."]}}